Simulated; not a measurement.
{"formula": "Sr2Y4Sb3N2", "space_group": "I4/mmm", "property": "orbital make-up of the electronic states", "method": {"name": "r²SCAN+rVV10, with Löwdin's projections of the states", "program": "our DFT code", "known_error": "In our tests on 61 crystals, our DFT code and VASP agreed within 0.05 eV on a centre and 1 point on a share nine times in ten, but another choice of orbitals often changes a share by 10 to 60% of itself, and typically moves a centre by 0.1 eV, or by 0.3 for an early metal's d and 0.7 for a metal's p."}, "notes": ["Our DFT code projects the states on free atoms' orbitals, made orthogonal by Löwdin's method, and our own script averages over energy, so counts and shares are approximate.", "A shell's centre is the mean energy of the middle 80% of its filled states, over all its element's atoms, and its marks are the means around their 10% and 90% points. Its count includes its share of the bonds, so a formally empty shell has one too.", "What a shell has below the lowest energy that is counted, as in the 2s bands of N, O and F, is left out, so its count can be short.", "Energies are from the Fermi level, and states are counted down to −12 eV, or −17 for Sb 5s. A shell may have gaps between its marks, so its centre is a mean and needn't be a level. Weight in a distant band can pull a mark far out, and the centre too.", "Densities of states are of both spins, and are converged to about 5%, except beside narrow peaks and in dips. Those at the Fermi level are averaged over about 0.1 eV, so beside a steep edge they take in its tail.", "The rest of the states lies in shells that aren't named, such as most elements' outer s, or in no orbital, as between the atoms. Most metals' empty p shells aren't projected on, so their neighbours' counts and shares take in part of that weight.", "The empty d shell of Sr is projected on for the shares, and not for the counts.", "The d shells of Sr and Y are wide enough to take in part of the neighbours' states, so their weight in the filled states and at the Fermi level can be too high.", "These states are calculated without spin–orbit coupling, which would split Sb 5p."], "structure": {"cell": {"a": 4.724, "c": 25.586}, "sites": [["Sr", "4e", 0, 0, 0.3061], ["Y", "8g", 0, 0.5, 0.082], ["Sb", "2a", 0, 0, 0], ["Sb", "4e", 0, 0, 0.1711], ["N", "4e", 0, 0, 0.4081]], "relaxed_in": "r²SCAN+rVV10", "starting_structure": "a calculated one from the Alexandria database"}, "values": {"filled_shells": {"Y 4d": {"electrons_per_atom": 1.8, "centre_eV": -3.05, "lower_mark_eV": -6.5, "upper_mark_eV": -0.9}, "Sb 5s": {"electrons_per_atom": 1.6, "centre_eV": -9.68, "lower_mark_eV": -10.2, "upper_mark_eV": -8.8}, "Sb 5p": {"electrons_per_atom": 4.3, "centre_eV": -2.8, "lower_mark_eV": -4.1, "upper_mark_eV": -1.8}, "N 2p": {"electrons_per_atom": 4.3, "centre_eV": -2.98, "lower_mark_eV": -4.2, "upper_mark_eV": -1.9}}, "states_at_the_fermi_level_per_eV_per_atom": 0.25, "mean_states_per_eV_per_atom_in_ranges_from_the_fermi_level": {"−1.5 to 0 eV": 0.1, "−0.3 to 0 eV": 0.23, "0 to 0.3 eV": 0.28, "0 to 1.5 eV": 0.54}, "shares_at_the_fermi_level_percent": {"Y 4d": 79, "Sr 4d": 7, "Sb 5p": 6, "N 2p": 3, "the rest": 5}, "states_at_the_fermi_level_per_eV_per_atom_of_its_element": {"Sr 4d": 0.1, "Y 4d": 0.54, "Sb 5s": 0.003, "Sb 5p": 0.053, "N 2p": 0.035}}, "ground_state": {"method": "r²SCAN+rVV10", "program": "our DFT code", "energy_above_hull_meV_per_atom": 107, "magnetic_order": "none"}, "notes_on_the_results": {"notes": ["Within 1.5 eV of the Fermi level the density of states, per eV and atom and averaged over about 0.1 eV, is highest (0.91) at +1.05 eV. Within 1.5 eV of the Fermi level it is lowest (0.001) at −0.80 eV."]}, "run_times": {"this_property": ["Our DFT code, r²SCAN+rVV10 single point with density of states, 2 runs (11 atoms, 8×8×8 k-mesh, 14×14×14 k-mesh for the density of states): 22 to 64 s each on 16 vCPUs.", "Of these, the runs added for the analysis of the shells (methods run: r²SCAN+rVV10) used 17 vCPU-minutes.", "Of these, the runs added for the analysis of the Fermi level (methods run: r²SCAN+rVV10) used 5.9 vCPU-minutes.", "A calculation may also rest on runs that weren't added for it."]}}